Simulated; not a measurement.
{"formula": "K10O3Br4", "space_group": "I4/mmm", "property": "refractive index and optical absorption", "method": {"name": "r²SCAN+rVV10 by independent particles, moved to HSE06's gap, without excitons, local fields, phonons or spin–orbit coupling", "program": "dft", "known_error": "In our tests on 54 crystals with direct gaps over 1.2 eV, it missed the refractive index measured below the gap by 3% on average, while Abbe numbers were about a quarter too high, and absorption near the edge was often only half the measured."}, "notes": ["The onsets share the error of HSE06's gap. In our tests on 150 semiconductors to which it gave 1 to 4 eV, HSE06 missed the measured gap by 0.3 eV on average, and was up to about 1 eV too narrow in ionic ones.", "The remaining notes are on the crystal's structure and ground state.", "The gap in r²SCAN+rVV10 is typically 20 to 30% too narrow, by our tests."], "values": {"refractive_index_at_long_wavelengths": 1.63, "electronic_permittivity": 2.66, "refractive_index_at_589_nm": 1.7, "birefringence_at_long_wavelengths": 0.01, "birefringence_at_589_nm": 0.001, "abbe_number": null, "onset_of_direct_absorption_at_1_per_μm_eV": 2.31, "onset_above_band_gap_eV": 0.12, "onset_of_direct_absorption_at_10_per_μm_eV": 5.59, "direct_absorption_at_589_nm_per_μm": 0, "efficiency_of_an_ideal_solar_cell_0.5_μm_thick_by_direct_absorption_percent": 14.7}, "structure": {"cell": {"a": 5.132, "c": 36.849}, "sites": [["K", "4c", 0, 0.5, 0], ["K", "4e", 0, 0, 0.07], ["K", "4e", 0, 0, 0.2087], ["K", "8g", 0, 0.5, 0.1387], ["O", "2a", 0, 0, 0], ["O", "4e", 0, 0, 0.1405], ["Br", "4e", 0, 0, 0.2982], ["Br", "4e", 0, 0, 0.4311]], "relaxed_in": "r²SCAN+rVV10", "starting_structure": "a calculated one from the Alexandria database"}, "ground_state": {"method": "r²SCAN+rVV10", "program": "dft", "energy_above_hull_meV_per_atom": 1, "magnetic_order": "none"}, "notes_on_the_results": {"notes": ["Every transition is moved up by 0.89 eV, which makes the least direct gap 2.19 eV, as in HSE06. That is also its band gap.", "The transition across r²SCAN+rVV10's least direct gap, at Γ, is weak: its Kane energy 2|p|²/m is 0.35 eV, as a mean over polarisations (0.52 across c and 0.00 along c). That is summed over the 2 transitions within about 0.03 eV of the lowest. No transition at that point up to 3.0 eV higher has a mean Kane energy of 1 eV.", "Some polarisation reaches 1 per μm at 2.24 eV, and at 2.38 eV all of them do, a spread of 0.14 eV. By axis, it is first reached at 2.24 eV across c and 2.38 eV along c.", "Up to 9 eV, the mean ε₂, smoothed by 0.1 eV, has a peak of 2.7 at 8.4 eV.", "The mean index rises by 0.0278 from 656 to 486 nm, for an Abbe number of 25.1, which doesn't count, since the crystal absorbs at or near those wavelengths.", "Sunlight (AM1.5G) offers 10.7 mA/cm² above the band gap of 2.19 eV, of which a film 500 nm thick on a mirror, with no reflection at its front, absorbs 8.5. With only the radiative loss of a perfect absorber with that gap, a film's efficiency would be 14.7%."]}, "run_times": {"this_property": ["HSE06 single point with band energies (17 atoms, 49 k-points, bands at 4 k-points): 36 s on 16 vCPUs (Intel Xeon).", "r²SCAN+rVV10 single point with independent-particle optics (17 atoms, 49 k-points, 154 bands, k·p interpolation between the k-points): 86 s on 4 vCPUs (Intel Xeon).", "r²SCAN+rVV10 single point with independent-particle optics (17 atoms, 49 k-points, 1 k-point for the optics, 27 empty bands): 62 s on 4 vCPUs (Intel Xeon).", "Together these used 19 vCPU-minutes."]}}